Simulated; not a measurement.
{"formula": "Sr3P14", "space_group": "P2_1/c", "property": "point defect", "of": {"defect": "Sr vacancy", "site": ["Sr", "4e", 0.1954, 0.1578, 0.3872]}, "method": {"name": "HSE06 supercell at one k-point, with the atoms held where r²SCAN left them after a search in PBEsol, and corrected for its size", "program": "VASP 6.6.1, with our DFT code for the band gap and the permittivities, and pydefect 0.10.1 for the correction", "known_error": "This sort of defect wasn't checked systematically, but donors' levels deeper than 0.1 eV were 0.3 eV from measured ones on average, and anion vacancies' 0.5 eV."}, "notes": ["Only the nearest neighbours are listed, so longer bonds may be left out.", "The remaining notes are on the crystal's structure and ground state.", "The gap in r²SCAN is typically 20 to 30% too narrow, by our tests."], "caution": "Some of these results are doubtful; see the notes after them.", "structure": {"cell": {"a": 6.386, "b": 12.804, "c": 11.782, "beta": 122.72}, "sites": [["Sr", "2a", 0, 0, 0], ["Sr", "4e", 0.1954, 0.1578, 0.3872], ["P", "4e", 0.0273, 0.1472, 0.6461], ["P", "4e", 0.2454, 0.2273, 0.1376], ["P", "4e", 0.2526, 0.0021, 0.684], ["P", "4e", 0.2792, 0.0822, 0.859], ["P", "4e", 0.3796, 0.7079, 0.7287], ["P", "4e", 0.3888, 0.6758, 0.5485], ["P", "4e", 0.4266, 0.5516, 0.8186]], "relaxed_in": "r²SCAN", "starting_structure": "a calculated one from the Materials Project"}, "values": {"host_band_gap_eV": 2.54, "stable_charges": null, "transition_levels": [{"charges": "+2/0", "above_valence_band_eV": null, "below_conduction_band_eV": null}, {"charges": "0/-2", "above_valence_band_eV": null, "below_conduction_band_eV": null}]}, "ground_state": {"method": "r²SCAN", "program": "our DFT code", "energy_above_hull_meV_per_atom": 3, "magnetic_order": "none"}, "notes_on_the_results": {"notes": ["Charges from +2 to −2 were calculated, in a supercell of 68 atoms whose images lie 11.8 Å apart. There, at one mean-value k-point, away from Γ, VASP relaxed 16 defect structures with PBEsol, and then, with r²SCAN, the best at each charge that the defect held. A relaxation stops, often at its first step in the second functional, once it is predicted to gain under 4 meV more in the first or 8 meV in the second, and that gain is counted. One that runs out of steps may have up to 50 meV left. The size correction (after Kumagai and Oba) uses a static permittivity of 12.0 to 15.0 by axis. Of two sites it is on the one that is lowest at a charge of 0, by 0.06 eV in PBEsol. Its other charges were started only there, and on another site its levels may differ.", "VASP then ran HSE06 on four of the defect's structures and on the perfect cell, with the atoms held. Those are the states that were stable in r²SCAN or might become so, and the hybrid hasn't tested any other charge. The valence-band top is the perfect cell's highest level, moved by r²SCAN's step from its k-point to the true top, and the gap of 2.5 eV is HSE06's by our DFT code.", "As the Fermi level rises through the gap, the defect's charge seems to go from +2 to 0, then −2. (+2/0) isn't settled, and came out 0.49 eV above the valence-band top and 2.05 eV below the conduction-band bottom. It takes more than one electron at once (negative U), and there the charge +1 lies 0.55 eV higher. (0/−2) isn't settled: at a charge of −1, its hole might trap itself in so polar a crystal, and no distortion that would trap it was calculated. Whatever that state's energy, the charges 0 and −2 cross 1.08 eV above the valence-band top and 1.46 eV below the conduction-band bottom. The charge of 0 may not be stable at all, since the state at a charge of −1 may lie lower.", "Counting from the valence-band top, the study from r²SCAN's energies, in the same gap, has (+2/0) at 0.51 eV; (0/−2) unsettled at 1.04 eV.", "At a charge of 0, its 10 nearest P (at first 3.16 to 3.74 Å away) move by up to 0.5 Å outwards and 0.5 Å inwards, and two P have formed a bond of 2.28 Å. At a charge of −2, its 10 nearest P (at first 3.16 to 3.74 Å away) move by up to 0.2 Å outwards and 0.1 Å inwards. At a charge of +2, one P atom nearby moves 1.5 Å towards the site, and then has 3 P at 2.20 to 2.28 Å, while one other P atom moves 1.2 Å away from the site, and 4 atoms have between them formed 2 P–P bonds of 2.25 Å.", "The study in r²SCAN has these doubts, which the hybrid hasn't tested. Two or more of the vacancy's holes can bond the anions around it in many ways, and the search began from few of those. In our tests on cations' vacancies a wider one lowered some states by over 1 eV, and changed the stable charges of 25 of 38, mostly by adding a positive one low in the gap. So at the charges that hold that many holes the energy may be too high, and a stable charge or a level may be missing or wrong.", "HSE06 often makes so wide a gap too narrow, by a few tenths of an eV or, in the widest, by over 2 eV, so levels may lie further from one edge or both than is given, and one just inside the true gap may be missed."]}, "run_times": {"this_property": ["Our DFT code, r²SCAN single point (34 atoms, 12 k-points): 18 s on 4 vCPUs (AMD EPYC).", "Our DFT code, HSE06 single point with band energies (34 atoms, 12 k-points, bands at 6 k-points): 5.8 min on 32 vCPUs (AMD EPYC).", "Our DFT code, r²SCAN single point with band energies (34 atoms, 45 k-points, bands at 4 k-points): 15 s on 16 vCPUs (AMD EPYC).", "Our DFT code, r²SCAN DFPT Γ-point phonons, permittivity and Born charges with their ground state (34 atoms, 24 k-points, further k-points of its own for the field's response): 5.3 min on 16 vCPUs (Intel Xeon).", "pydefect, finite-size charge corrections, 17 runs: 2 to 4 s each on 4 vCPUs, summing to 45 s.", "Its runs, timed or not, include those on the perfect crystal, and the semilocal search for the defect's structures."]}}